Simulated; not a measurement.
{"step": "Si–H–Si → Si–Si + H on a nearby anion, in a cell of charge +1", "site": "a vacancy of O", "place": "0.4 Å into the amorphous SiO₂ from interface 1, the Si face, (0001), of 4H-SiC under nitrided SiO₂", "stack": "nitrided SiO₂ on the polar faces of 4H-SiC", "series": ["the reactions of one O vacancy (at O268, a vacancy of O) in a stack of nitrided SiO₂ on the polar faces of 4H-SiC, by the reagent", "the step Si–H–Si → Si–Si + H on a nearby anion, in a cell of charge +1, at the O vacancy of amorphous SiO₂ in a stack of nitrided SiO₂ on the polar faces of 4H-SiC, by its depth at interface 1, the Si face, (0001), of 4H-SiC under nitrided SiO₂"], "model": "The clean cell has 283 atoms and is 11.1 × 11.1 Å in the plane. It repeats 15 Å of 4H-SiC and 12 Å of amorphous SiO₂, with no vacuum. In the plane the 4H-SiC has r²SCAN's lattice constant (a = 3.078 Å). The film is one small, fully bonded network of about 2.3 g/cm³, which stands in for the glass. It has five N atoms near interface 1, but its band edges and permittivity are taken as the pure oxide's. Interface 1 has six Si–O and five Si–N bonds to the film, with one C adatom on three Si. Interface 2 has three C–Si and three C–O bonds to the film, with eight threefold N atoms in place of C. The cell is one of 48 networks that were annealed by switching bonds under a model of springs, with three H atoms on chosen sorts of site. The learned potential PET-MAD relaxed the lowest, and r²SCAN chose among eight for a low energy, a clean gap, a small field in the channel and a usual density. The cell was aged until 47 anneals and pushes with PET-MAD proposed nothing that r²SCAN put 0.01 eV lower. r²SCAN then relaxed its atoms and its period. A real interface has many local structures, and this is only one.", "method": "Plane-wave PAW DFT in our DFT code, with waves that fade out about a cutoff of 510 eV and end at 561, the one k-point (¼, ¼, ¼) and 0.01 eV of Gaussian smearing. A model of springs sketched routes for this step, with its possible partners and the sides from which they meet. A learned potential followed those, and proposed 4 routes. The meta-GGA r²SCAN took a single point at each one's top, and relaxed the ends of the lowest 1, with all atoms free in a fixed lattice. It ran a climbing-image nudged elastic band of five inner images on 1 of them. The screened hybrid HSE06 then relaxed that route's ends and band again. The values in the double range-separated hybrid HISS are single points on HSE06's structures. A charge's periodic images are removed by this study's own solution of Komsa and Pasquarello's model for layered dielectrics. A band edge is the bulk's in the same functional, lined up by the potential in its layer. Every functional's start, top and end were solved with a search for lower electronic states. This is one step at one site of one model, and another mechanism can be lower. The energies have no vibrations, tunnelling or temperature.", "known_errors": "Against 10 measured activation energies of H₂'s reaction with dangling bonds and of the H's loss, with zero-point terms, HSE06 was 0.35 eV off on average (16% of their size). That missed our marks, but beat predicting no change between like cases. The others' mean misses were: HISS 0.36 eV (17%), r²SCAN 0.39 eV (18%). At the Si and Ge of a channel, its barriers counted from H₂ in the gas were on average 0.33 eV too low (21%), and its energies to free an H atom 0.48 eV too high (18%). Some of the measured barriers count from H₂ dissolved in the oxide, which could move that first error by 0.1 eV (6%) either way. Those are all in Si, SiGe, SiC or SiO₂, and no other material's, passivant's or step's energy was checked. In 162 cases drawn at random, a wider search from another seed found a top over 0.1 eV lower in r²SCAN for 11, by up to 1.05 eV (65% of its barrier). In 124 cases, VASP's r²SCAN barrier on the same structures differed by 0.01 eV on average (0.9%).", "conventions": "The reaction energy is the end's less the start's. Each is this route's own local minimum, with the reactants or the products side by side, and their lowest form can lie well under it. Atoms keep their numbers in the clean stack, but for added ones and the site's own H, which follow those, and z runs across the layers. Each near atom is given in one periodic image, so a bond may cross the cell's edge. An IAO charge is an atom's charge in our DFT code's intrinsic atomic orbitals. This thin cell's gap is wider than the bulk's, so it can hold a carrier on atoms that it would leave in a thick layer.", "bonds_in_HSE06": {"broken": ["Si175–H284", "Si199–H284"], "formed": ["Si175–Si199", "N187–H284"]}, "barrier_eV": {"HSE06": 1.79, "HISS": 2.05, "r²SCAN": 1.8}, "reverse_barrier_eV": {"HSE06": 1.28, "HISS": 1.42, "r²SCAN": 1.17}, "reaction_energy_eV": {"HSE06": 0.51, "HISS": 0.63, "r²SCAN": 0.63}, "agreement_of_the_functionals": {"spread_of_the_barrier": "0.26 eV, or 15% of HSE06's barrier", "all_give_the_reaction_energy_one_sign": true}, "paths": {"HSE06": {"distance_along_it_angstrom": [0.0, 0.44, 0.73, 1.09, 1.49, 2.07, 2.63], "uncorrected_energy_eV": [0.0, 0.13, 0.44, 1.14, 1.78, 0.68, 0.49], "lengths_angstrom": {"Si175–Si199": [2.98, 2.93, 2.89, 2.81, 2.71, 2.55, 2.49], "Si175–H284": [1.7, 1.72, 1.76, 1.88, 2.08, 2.5, 2.77], "N187–H284": [3.08, 2.74, 2.43, 2.02, 1.54, 1.05, 1.03], "Si199–H284": [1.67, 1.66, 1.69, 1.8, 1.98, 2.39, 2.65]}}, "r²SCAN": {"distance_along_it_angstrom": [0.0, 0.44, 0.96, 1.49, 1.93, 2.57, 2.63], "uncorrected_energy_eV": [0.0, 0.14, 0.87, 1.79, 1.0, 0.61, 0.61], "lengths_angstrom": {"Si175–Si199": [2.99, 2.95, 2.85, 2.71, 2.59, 2.5, 2.5], "Si175–H284": [1.71, 1.72, 1.85, 2.1, 2.39, 2.75, 2.77], "N187–H284": [3.08, 2.74, 2.17, 1.54, 1.09, 1.03, 1.03], "Si199–H284": [1.67, 1.66, 1.75, 1.99, 2.29, 2.64, 2.66]}}}, "hydrogen's_vibrations_in_r²SCAN": {"moving_atoms_with_all_others_held": ["H284"], "harmonic_modes_per_cm": {"start": [888, 1190, 1474], "top": ["1326i", 1132, 1154], "end": [1006, 1069, 3161]}, "zero_point_energy_to_add_eV": {"barrier": {"H": -0.078, "D": -0.056}, "reverse_barrier": {"H": -0.183, "D": -0.129}, "reaction_energy": {"H": 0.104, "D": 0.074}}}, "rates": {"about": "Estimates as (kT/h) exp(−barrier/kT), with any zero-point term above, and with no entropy or tunnelling. They are for atoms that already lie as at that end, so the supply of a reactant isn't in them. A barrier under 0.15 eV has none, nor has a path with no top between its ends, or an end that is held or that lies over a dip. The isotope ratio is from the harmonic partition functions of the modes above. An error of 0.1 eV is a factor of 18 at 125 °C, and of 6 at 400 °C.", "forward at 125 °C": {"log10_per_second": {"HSE06": -8.8, "HISS": -12.0, "r²SCAN": -8.9}, "spread_in_decades": 3.2, "rate_over_that_with_D_for_every_moving_H": 2.0}, "forward at 400 °C": {"log10_per_second": {"HSE06": 0.3, "HISS": -1.6, "r²SCAN": 0.3}, "spread_in_decades": 1.9, "rate_over_that_with_D_for_every_moving_H": 1.6}, "reverse at 125 °C": {"log10_per_second": {"HSE06": -1.0, "HISS": -2.7, "r²SCAN": 0.4}, "spread_in_decades": 3.1, "rate_over_that_with_D_for_every_moving_H": 4.9}, "reverse at 400 °C": {"log10_per_second": {"HSE06": 4.9, "HISS": 3.9, "r²SCAN": 5.8}, "spread_in_decades": 1.9, "rate_over_that_with_D_for_every_moving_H": 2.6}}, "electrons_in_HSE06": {"gap of 4H-SiC, eV": 3.13, "start": {"iao_charges": {"H284": -0.18, "Si199": 1.62, "Si175": 1.06, "N187": -1.13}, "localised orbitals over the valence edge of 4H-SiC": [{"eV": 2.95, "spin": "both", "filling": 0.0, "largest_shares": {"Si175": 0.17, "H284": 0.11, "Si199": 0.06, "Si145": 0.04}}]}, "top": {"iao_charges": {"H284": 0.12, "Si199": 1.43, "Si175": 0.83, "N187": -1.0}, "localised orbitals over the valence edge of 4H-SiC": [{"eV": 3.11, "spin": "both", "filling": 0.0, "largest_shares": {"H284": 0.15, "Si175": 0.12, "N187": 0.07, "Si199": 0.06}}]}, "end": {"iao_charges": {"H284": 0.31, "Si199": 1.31, "Si175": 0.69, "N187": -0.93}}}, "ends_in_HSE06": {"start": [{"atom": "H284", "bonds_angstrom": {"Si199": 1.666, "Si175": 1.705}, "bond_angles_degrees": [124.2]}, {"atom": "Si199", "bonds_angstrom": {"O266": 1.57, "O251": 1.608, "H284": 1.666, "N188": 1.683}, "bond_angles_degrees": [98.9, 103.4, 103.9, 111.7, 116.9, 118.7]}, {"atom": "Si175", "bonds_angstrom": {"H284": 1.705, "C160": 1.83, "C159": 1.836, "C157": 1.847}, "bond_angles_degrees": [100.3, 100.4, 109.6, 112.1, 115.7, 117.1]}, {"atom": "N187", "bonds_angstrom": {"Si220": 1.748, "Si204": 1.757, "Si170": 1.764}, "bond_angles_degrees": [108.9, 121.0, 123.2]}], "end": [{"atom": "H284", "bonds_angstrom": {"N187": 1.03}}, {"atom": "Si199", "bonds_angstrom": {"O266": 1.608, "O251": 1.646, "N188": 1.758, "Si175": 2.49}, "bond_angles_degrees": [94.3, 97.9, 102.6, 110.2, 114.0, 135.9]}, {"atom": "Si175", "bonds_angstrom": {"C159": 1.876, "C160": 1.896, "C157": 1.906, "Si199": 2.49}, "bond_angles_degrees": [91.8, 94.0, 104.3, 108.7, 112.7, 143.9]}, {"atom": "N187", "bonds_angstrom": {"H284": 1.03, "Si204": 1.864, "Si220": 1.88, "Si170": 1.909}, "bond_angles_degrees": [101.5, 103.3, 103.4, 104.7, 120.2, 120.7]}]}, "near_atoms_in_HSE06_angstrom": {"start": {"H284": [1.15, -0.52, -0.14], "N187": [-1.74, 0.51, 0.13], "Si199": [0.7, -1.95, 0.57], "Si175": [1.22, -0.26, -1.83], "N188": [-0.88, -2.19, 0.04], "Si170": [-1.75, 0.54, -1.64], "Si220": [-2.12, -1.11, 0.67], "C157": [-0.5, -0.73, -2.31], "O266": [0.76, -1.63, 2.11], "O232": [0.82, 2.84, -0.09], "Si204": [-2.13, 1.91, 1.12], "C160": [1.74, 1.44, -2.25], "Si169": [-0.93, -2.46, -1.71], "O251": [1.83, -2.91, -0.06], "O225": [-2.25, -1.07, 2.28], "C158": [-1.26, 2.23, -2.23], "O261": [-1.02, 2.59, 2.08], "C159": [2.56, -1.44, -2.28], "O237": [-3.52, -1.62, 0.0], "O241": [-2.61, 3.07, 0.06], "O254": [-3.22, 1.33, 2.2], "Si180": [2.07, -3.15, -1.71], "C154": [-3.48, 0.01, -2.25], "Si142": [-0.47, -0.73, -4.21], "Si166": [4.31, -0.76, -1.73], "Si145": [1.7, 1.46, -4.2], "Si144": [2.55, -1.46, -4.21]}, "top, those over 0.1 Å from the start": {"H284": [0.0, 0.0, 0.0], "N187": [-1.48, 0.43, 0.14], "Si199": [0.69, -1.79, 0.49], "Si175": [1.17, -0.27, -1.7], "O266": [0.72, -1.53, 2.05], "Si204": [-2.02, 1.87, 1.12], "O241": [-2.57, 2.97, 0.05], "O254": [-3.15, 1.25, 2.12]}, "end, those over 0.1 Å from the start": {"H284": [-0.57, 0.53, 0.31], "N187": [-1.59, 0.52, 0.18], "Si199": [0.82, -1.73, 0.41], "Si175": [1.23, -0.33, -1.61], "Si220": [-2.08, -1.22, 0.7], "O266": [0.78, -1.47, 2.0], "Si204": [-2.17, 1.99, 1.17]}}, "run_times": ["r²SCAN relaxation in our DFT code (283 atoms): 42 s on 16 vCPUs (AMD EPYC).", "r²SCAN single point with a search for lower states in our DFT code, 4 runs (283 atoms): 96 to 241 s each on 16 vCPUs (AMD EPYC, AMD EPYC 9755, Intel Xeon).", "sketches of the reaction's routes from a model of springs: 4 s on 2 vCPUs (AMD EPYC).", "searches for saddles and their ends with a learned potential, and not DFT (283 atoms): 18 s on one shared H100.", "r²SCAN single point in our DFT code, 4 runs (283 atoms): 64 to 75 s each on 16 vCPUs (AMD EPYC 9755, Intel Xeon, Intel Xeon 6975P-C).", "r²SCAN relaxation of a reaction's end in our DFT code, 2 runs (283 atoms): 73 to 104 s each on 16 vCPUs (Intel Xeon).", "r²SCAN elastic band in our DFT code (283 atoms): 1,410 s on 16 vCPUs (Intel Xeon).", "HSE06 relaxation in our DFT code (283 atoms): 272 s on 16 vCPUs (AMD EPYC).", "HSE06 single point with a search for lower states in our DFT code (283 atoms): 34 s on one H100.", "HSE06 relaxation of a reaction's end in our DFT code, 2 runs (283 atoms): 353 to 458 s each on 16 vCPUs (Intel Xeon).", "HSE06 elastic band in our DFT code (283 atoms): 1,637 s on 32 vCPUs (Intel Xeon).", "HSE06 single point with a search for lower states in our DFT code, 3 runs (283 atoms): 566 to 1,424 s each on 32 vCPUs (AMD EPYC, Intel Xeon).", "HISS single point with a search for lower states in our DFT code, 3 runs (283 atoms): 537 to 1,713 s each on 32 vCPUs (AMD EPYC, Intel Xeon).", "HISS single point with a search for lower states in our DFT code (283 atoms): 56 s on one H200.", "r²SCAN displacements of hydrogen in our DFT code, 3 runs (283 atoms): 133 to 483 s each on 16 vCPUs (AMD EPYC, Intel Xeon)."]}